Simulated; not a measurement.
{"formula": "SrCa2P2", "space_group": "P-3m1", "property": "point defect", "of": {"defect": "interstitial Sr"}, "method": {"name": "r²SCAN+rVV10 supercell at one k-point, searched from several starting structures in PBEsol, corrected for its size, and set against HSE06's band edges", "program": "VASP 6.6.1, with our DFT code for the band edges and the permittivity, and pydefect 0.10.1 for the correction"}, "notes": ["Charges from +2 to 0 were calculated, in a supercell of 50 atoms whose images lie 11.0 Å apart. There, at one mean-value k-point, away from Γ, VASP relaxed six defect structures with PBEsol, and then, with r²SCAN+rVV10, the best at each charge that the defect held. A relaxation stops, often at its first step in the second functional, once it is predicted to gain under 4 meV more in the first or 8 meV in the second, and that gain is counted. One that runs out of steps may have up to 50 meV left. The size correction (after Kumagai and Oba) uses a static permittivity of 12.0 to 14.9 by axis.", "Only its likeliest places were calculated, so a lower one may have been missed. Only the nearest neighbours are listed, so longer bonds may be left out.", "The remaining notes are on the crystal's structure and ground state.", "The gap in r²SCAN+rVV10 is typically 20 to 30% too narrow, by our tests."], "caution": "Some of these results are doubtful; see the notes after them.", "structure": {"cell": {"a": 4.689, "c": 7.435}, "sites": [["Sr", "1a", 0, 0, 0], ["Ca", "2d", "1/3", "2/3", 0.3532], ["P", "2d", "1/3", "2/3", 0.7555]], "relaxed_in": "r²SCAN+rVV10", "starting_structure": "a calculated one from the Alexandria database"}, "values": {"host_band_gap_eV": 2.32, "stable_charges": [2, 1, 0], "further_charges_may_be_stable": true, "transition_levels": [{"charges": "+2/+1", "above_valence_band_eV": 2.07, "below_conduction_band_eV": 0.25, "kind": "shallow donor"}, {"charges": "+1/0", "above_valence_band_eV": 2.26, "below_conduction_band_eV": 0.06, "kind": "shallow donor"}], "formation_energy_with_fermi_level_at_valence_band_top_eV": {"+2": -2.06, "+1": 0.01, "0": 2.27}, "formation_energy_with_fermi_level_in_mid_gap_eV": 0.26, "growth_for_these_energies": {"favours_the_defect": "most", "chemical_potentials_from_elements_at_0_K_eV": {"Sr": 0.0}, "in_equilibrium_with": ["elemental Sr"]}, "opposite_growth": {"chemical_potentials_from_elements_at_0_K_eV": {"Sr": -1.43}, "in_equilibrium_with": ["solid Ca₄P₃ (structure by analogy)", "solid Sr₂Ca₃P₄ (structure by analogy)"], "adds_to_formation_energy_eV": 1.43}}, "ground_state": {"method": "r²SCAN+rVV10", "program": "our DFT code", "energy_above_hull_meV_per_atom": 0, "magnetic_order": "none"}, "notes_on_the_results": {"notes": ["Aligned by the mean electrostatic potential, HSE06's valence-band top lies 0.24 eV below r²SCAN+rVV10's, and its conduction-band bottom 0.15 eV above r²SCAN+rVV10's, whose gap is 1.93 eV with the supercell's settings. Unless it is said below, a deep level stays put while those edges move, so its depth changes by that edge's shift.", "The level (+2/+1) is shallow: no deeper state of its electron was found by a search that began in PBEsol, and a hydrogen-like model with a calculated band mass of 0.75 free-electron masses binds it by roughly 0.25 eV. The level (+1/0) is shallow: no deeper state of its electron was found by a search that began in PBEsol, and a hydrogen-like model with a calculated band mass of 0.75 free-electron masses binds it by roughly 0.061 eV.", "At a charge of +2, it has 6 P at 3.14 to 3.17 Å, 6 Ca at 3.18 Å and 2 Sr at 3.76 Å.", "No run was made at a negative charge, since the search stops where PBEsol shows no level of the defect's own for more electrons, so such a state isn't ruled out.", "With the Fermi level less than 1.03 eV above the valence-band top its energy is below zero, so it would form until it had pushed the Fermi level back."], "on_the_method": {"known_error": "This sort of defect wasn't checked systematically, but donors' levels deeper than 0.1 eV were 0.4 eV from measured ones on average, and anion vacancies' 0.6 eV; formation energies were 0.5 eV off for Schottky and Frenkel pairs, nearly all in halides, and a like calculation of neutral oxygen vacancies was 0.8 eV off."}}, "run_times": {"this_property": ["Our DFT code, r²SCAN single point, 2 runs (5 atoms): 5 s (75 k-points) and 7 s (320 k-points) on 4 vCPUs (AMD EPYC).", "Our DFT code, r²SCAN single point with band energies, 2 runs (5 atoms, 75 k-points): 5 s (bands at 21 k-points) and 9 s (bands at 68 k-points) on 4 vCPUs (AMD EPYC).", "Our DFT code, HSE06 single point with band energies (5 atoms, 75 k-points, bands at 4 k-points): 29 s on 16 vCPUs (AMD EPYC).", "Our DFT code, r²SCAN single point with band energies (5 atoms, 144 k-points, bands at 4 k-points): 7 s on 4 vCPUs (AMD EPYC).", "Our DFT code, r²SCAN DFPT Γ-point phonons, permittivity and Born charges with their ground state (5 atoms, 144 k-points, further k-points of its own for the field's response): 12 s on 16 vCPUs (AMD EPYC).", "pydefect, finite-size charge corrections, 5 runs: 2 s each on 4 vCPUs (AMD EPYC), summing to 10 s.", "Its runs, timed or not, include those on the perfect crystal, and any on an element, but not those behind its hull of competing phases."]}}